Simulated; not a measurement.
{"formula": "Zr5Ni2Sb", "space_group": "I4/mcm", "property": "magnetic ground state among collinear orders", "method": {"name": "r²SCAN", "program": "dft", "known_error": "On metals with no moment on V to Ni or in an f shell in our tests, it told rightly whether a magnet has a net moment or is an antiferromagnet in 4 of 7, gave moments to 7 of 18 that have no magnetic order, and made weak magnets' moments several times too large. Its competing phases and elements may have used any of our builds. Put on one zero, their energies agreed within 0.13 meV per atom in nine of ten, but about one magnetic run in fifty ended in another state."}, "notes": ["The moments are spins alone, and a site's is that within a sphere whose radius is about 0.4 of its atom's shortest bond.", "A label such as Zr1 counts that element's sites, in the structure's order.", "The values with spin–orbit coupling rest on a further run, with no atom moved and the spins started along c. All the others leave it out.", "r²SCAN can give a metal moments that are too large, or that the real one lacks, and can choose the wrong order."], "caution": "Some of these results are doubtful; see the notes after them.", "values": {"magnetic_order": "antiferromagnetic", "kind_of_order_is_decided_in_this_method": true, "net_moment_μB_per_formula_unit": 0.0, "site_moments_μB": {"Zr1": [0.47, -0.47], "Zr2": [0.07, -0.07], "Ni": [0.09, -0.09]}, "with_spin_orbit": {"sizes_of_spin_moments_μB": {"Zr": {"from": 0.07, "to": 0.47}}}, "without_it_on_the_same_k_points": {"sizes_of_spin_moments_μB": {"Zr": {"from": 0.07, "to": 0.47}}}, "list_of_orders": [{"order": "the ground state's order (spins opposed in none of the Zr1–Zr1 pairs at 5.03 Å and all at 6.30 Å)", "energy_meV_per_magnetic_atom": -2.6}, {"order": "parallel spins", "energy_meV_per_magnetic_atom": 0}, {"order": "spins opposed in 1/4 of the Zr1–Zr1 pairs at 5.03 Å and half at 6.30 Å", "energy_meV_per_magnetic_atom": 9.6}, {"order": "spins opposed in half of the Zr1–Zr1 pairs at 5.03 Å and half at 6.30 Å (0.4 μB on Zr)", "energy_meV_per_magnetic_atom": 14.0}]}, "structure": {"cell": {"a": 7.139, "c": 12.532}, "sites": [["Zr", "4c", 0, 0, 0], ["Zr", "16l", 0.157, 0.657, 0.1363], ["Ni", "8h", 0.3749, 0.8749, 0], ["Sb", "4a", 0, 0, 0.25]], "relaxed_in": "r²SCAN", "starting_structure": "a calculated one from the Alexandria database"}, "ground_state": {"method": "r²SCAN", "program": "dft", "energy_above_hull_meV_per_atom": 79}, "notes_on_the_results": {"notes": ["By their coarse meshes of k-points, the list's energies can be several meV off.", "Spins are parallel out to 5.05 Å, and opposed in all of the Zr1–Zr1 pairs at 6.27 Å and in none at 7.14 Å. The spins form alternating (001) layers, 6.3 Å apart.", "This is the lowest state found from nine collinear starts. The list's distances and energies, per magnetic atom, are from rougher runs with fewer k-points, on the structure relaxed from parallel spins. With the two compared states relaxed and with the full k-points, this state lies 5.6 meV per magnetic atom below parallel spins. The list leaves out further states, from +14.7 up. The atoms that count as magnetic here are 1/5 of the Zr."]}}